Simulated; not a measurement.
{"formula": "In3S4", "space_group": "Fd-3m", "property": "optical response and colour of a metal", "method": {"name": "r²SCAN", "program": "dft", "known_error": "In our tests on 21 metals, its reflectance near 633 nm missed the measured one by 4 percentage points in the median, but by 19 to 28 in copper, TiN and AuAl₂, and in an earlier test by 38 in VN."}, "notes": ["The spectrum is that of independent particles, without local fields or spin–orbit coupling. The free electrons' damping isn't calculated, but taken as 0.1 eV. The transitions between bands are smeared by 0.1 eV, and their lifetimes, which would smooth peaks and dips, are left out.", "A reflectance is a flat surface's at normal incidence, and the colour is that of its mirror reflection in daylight. They and ε are means over polarisations. The film is free-standing and has that mean ε, and the sunlight is AM1.5G. The sphere is far smaller than the wavelength, and a value for a range is a mean over photon energy.", "The lowest plasmon is taken as the first energy at which ε₁ rises through zero with an ε₂ under 2, or under 5 if that zero is sharp. The strongest peak of energy loss can lie far higher.", "The remaining notes are on the crystal's structure and ground state.", "A real form can lie above another if it is made at high pressure or temperature. DFT can also misrank two forms, as r²SCAN puts rutile above anatase, and hcp Co above bcc."], "caution": "The crystal's structure or ground state is in some doubt; see the notes after the results.", "values": {"unscreened_plasma_energy_of_free_electrons_eV": 3.55, "lowest_plasmon_eV": 1.43, "interband_onset_eV": null, "width_of_clear_window_above_plasmon_eV": 1.24, "reflectance_percent": {"450 nm": 22, "550 nm": 16, "633 nm": 10, "650 nm": 9}, "permittivity_at_633_nm": {"ε1": 3.7, "ε2": 0.22}, "interband_ε2": {"0.5 eV": 4.2, "0.75 eV": 4.8, "1 eV": 0.06, "1.25 eV": 0.0, "1.5 eV": 0.25, "2 eV": 0.04, "3 eV": 1.8, "5 eV": 7.5}, "colour_CIELAB": {"L*": 46, "a*": -6, "b*": -12, "C*": 13}, "sunlight_absorbed_by_an_opaque_piece_percent": 64, "daylight_through_a_10_nm_film_percent": 90, "absorption_of_a_small_sphere_in_water_um2_per_um3": {"400 to 700 nm": 2.3, "700 to 1350 nm": 24}, "mean_interband_ε2_from_800_to_2500_nm": 1.9}, "structure": {"origin_choice": 2, "cell": {"a": 11.048}, "sites": [["In", "8a", 0.125, 0.125, 0.125], ["In", "16d", 0.5, 0.5, 0.5], ["S", "32e", 0.2584, 0.2584, 0.2584]], "relaxed_in": "r²SCAN", "starting_structure": "a calculated one from the Materials Project"}, "ground_state": {"method": "r²SCAN", "program": "dft", "energy_above_hull_meV_per_atom": 74, "magnetic_order": "none"}, "notes_on_the_results": {"notes": ["With the transitions between bands, the lowest plasmon lies at 1.43 eV, where the mean ε₁ rises through zero and ε₂, with the free electrons' part, is 0.55.", "Up to 8 eV, the mean ε₂ of the transitions between bands has local peaks of 0.36 at 1.6 eV, 8.6 at 4.5 eV and 11 at 6.2 eV. It is already over 1 at 0.3 eV, the lowest energy that is looked at, so no onset is given. But it falls under 1 higher up. Counting only energies below 5 eV, it stays there longest from 0.86 eV, and that stretch ends at 2.67 eV. It stays under 1 from the plasmon up to 2.67 eV, which is a clear window of 1.24 eV.", "Between 0.5 and 5 eV, a small sphere of it in water absorbs with its most prominent peak at 1.20 eV, where its cross-section for each volume is 171 μm² per μm³ and ε is −3.4 + 0.73i. The sphere's plasmon needs ε₁ near −3.5 and a small ε₂.", "The remaining notes are on the crystal's structure and ground state.", "Another structure of this formula, one from Alexandria in space group R-3m, lies 17 meV per atom below the crystal."]}, "run_times": {"this_property": ["r²SCAN single point with independent-particle optics (14 atoms, 6×6×6 k-mesh, 94 empty bands): 41 min on 4 vCPUs (Intel Xeon)."]}}